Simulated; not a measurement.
{"formula": "Pd4Si", "space_group": "Fdd2", "property": "Bader charges", "method": {"name": "r²SCAN, with Bader's analysis of the density", "program": "our DFT code", "known_error": "In our tests on over 100 crystals, our DFT code's and VASP's mean charges of an element differed by 0.01 e in the median, and by about 0.3 e at most, in perchlorates, where our DFT code's match a calculation with all the electrons."}, "notes": ["A Bader charge is not an oxidation state: in a salt it's usually smaller, and in an alloy it also counts how the atoms share the space.", "Our own script averages the atoms' charges, and gives any maximum of the density on a bond between two like atoms of a non-metal or metalloid to those atoms.", "Electrons between the atoms, as in an electride, count as an atom's unless the density has a maximum there."], "caution": "The crystal's structure or ground state is in some doubt; see the notes after the results.", "values": {"mean_charges_e": {"Pd": -0.32, "Si": 1.27}, "mean_basin_volumes_Å3": {"Pd": 16.9, "Si": 8.6}}, "structure": {"cell": {"a": 9.591, "b": 10.542, "c": 6.023}, "sites": [["Pd", "16b", 0.0696, 0.1157, 0], ["Pd", "16b", 0.1171, 0.1882, 0.5657], ["Si", "8a", 0, 0, 0.65]], "relaxed_in": "r²SCAN", "starting_structure": "a calculated one from the Alexandria database"}, "ground_state": {"method": "r²SCAN", "program": "our DFT code", "energy_above_hull_meV_per_atom": 83, "magnetic_order": "none"}, "notes_on_the_results": {"notes": ["The remaining notes are on the crystal's structure and ground state.", "Another structure of this formula, one from Alexandria in space group Cmmm, lies 63 meV per atom below the crystal."]}, "run_times": {"this_property": ["Our DFT code, r²SCAN single point with Bader charges (10 atoms, 576 k-points): 61 s on 4 vCPUs (AMD EPYC)."]}}